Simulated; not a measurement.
{"formula": "MgGaO(BO3)", "space_group": "Pnma", "property": "surface energy and band edges", "of": {"face": "(1 0 2)", "termination": "MgGa, with MgGaO8 at 0.96 Å beneath it as cut"}, "method": {"name": "r²SCAN on a slab, with HSE06 for the band edges that are marked so", "program": "dft", "known_error": "In our tests on ten faces, ionisation energies were on average 0.4 eV off in HSE06 and 0.8 in r²SCAN, and up to 1.1 and 1.7 too low (MgO), and seven faces' affinities 0.3 and 0.4 eV off on average, and up to 0.9 and 1.2; the surface energy is untested."}, "notes": ["The band edges are the crystal's own, and leave out the face's states in the gap.", "The cut parts a slightly buckled plane of atoms, and a face that ends in the whole plane can have very different values.", "The cut breaks 12.7 Ga–O (1.97 to 2.10 Å) and 12.7 Mg–O (2.06 to 2.16 Å) bonds per nm², for the two new faces together.", "The slab is bare and stoichiometric. A learned potential (PET-OMat) chose its cut and starting positions, from which r²SCAN relaxed it, with its middle held. A reconstruction may have been missed.", "The remaining notes are on the crystal's structure and ground state.", "The gap in r²SCAN is typically 20 to 30% too narrow, by our tests."], "caution": "Some of these results are doubtful; see the notes after them.", "structure": {"cell": {"a": 9.219, "b": 3.061, "c": 9.305}, "sites": [["Mg", "4c", 0.1035, 0.25, 0.1851], ["Ga", "4c", 0.1155, 0.25, 0.5677], ["B", "4c", 0.1657, 0.25, 0.8703], ["O", "4c", 0.008, 0.25, 0.3849], ["O", "4c", 0.0214, 0.25, 0.8706], ["O", "4c", 0.244, 0.25, -0.0002], ["O", "4c", 0.2419, 0.25, 0.7401]], "relaxed_in": "r²SCAN", "starting_structure": "a calculated one from the Materials Project", "slab": {"atoms": 140, "thickness_A": 20.8, "surface_cell": {"a": 3.06, "b": 20.65, "gamma": 90.0}}}, "values": {"surface_energy_J_per_m2": 1.39, "ionisation_energy_eV": 7.08, "electron_affinity_eV": 2.95, "ionisation_energy_hse06_eV": 7.92, "electron_affinity_hse06_eV": 2.63, "gap_at_face_eV": 3.8, "filled_surface_states_above_valence_top_eV": 0.33, "tensile_surface_stress_averaged_over_directions_N_per_m": 0.4, "outer_atoms_move_out_from_slab_middle_A": {"Mg": -0.86, "Ga": 0.17}}, "ground_state": {"method": "r²SCAN", "program": "dft", "energy_above_hull_meV_per_atom": 0, "magnetic_order": "none"}, "notes_on_the_results": {"notes": ["Relaxing moves O atoms by up to 1.8 Å, so the values are of a face that has rearranged, and may no longer end as it was cut."]}, "run_times": {"this_property": ["The learned potential PET-OMat, first guess at the structure, which DFT may not use (28 atoms): 13 s on 4 vCPUs (AMD EPYC).", "The learned potential PET-OMat, screening and relaxations of candidate slabs, 4 runs: from 4.1 min (at most 128 atoms, 1 face) to 19 min (at most 128 atoms, 12 faces) on 16 vCPUs (AMD EPYC), summing to 33 min.", "r²SCAN relaxation in a fixed cell, 6 runs (cell with vacuum): from 46 s (112 atoms, 6 k-points, 6 steps) to 4.4 min (140 atoms, 4 k-points, 6 steps) on 16 vCPUs (Intel Xeon), summing to 10 min.", "r²SCAN single point, 10 runs: from 8 s (56 atoms, 36 k-points) to 2.1 min (140 atoms, 7 k-points, cell with vacuum) on 16 vCPUs (Intel Xeon), summing to 10 min.", "r²SCAN single point, 2 runs (28 atoms): 18 s (42 k-points) and 23 s (60 k-points) on 4 vCPUs (Intel Xeon).", "r²SCAN single point with band energies, 3 runs (cell with vacuum): from 1.9 min (140 atoms, 7 k-points, bands at 16 k-points) to 4.1 min (196 atoms, 6 k-points, bands at 12 k-points) on 16 vCPUs (Intel Xeon), summing to 9.0 min.", "r²SCAN single point with band energies, 2 runs (28 atoms, bands at 1 k-point): 13 s (24 k-points) and 15 s (32 k-points) on 4 vCPUs (Intel Xeon).", "HSE06 single point (28 atoms, 24 k-points): 14 s on 16 vCPUs (AMD EPYC).", "HSE06 single point, 3 runs (4 k-points, cell with vacuum): from 2.7 min (112 atoms) to 8.0 min (84 atoms) on 16 vCPUs, summing to 17 min.", "Together these used 21 vCPU-hours.", "These runs were for 3 cuts of its faces together."]}}